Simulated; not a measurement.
{"formula": "Sr2PdIrO6", "space_group": "C2/m", "property": "phonon spectrum", "method": {"name": "harmonic phonons by finite displacements in r²SCAN", "program": "The DFT code for the forces and phonopy 4.13 for the interpolation, with our own scripts for the force constants and sums", "known_error": "In our tests of r²SCAN on magnetic insulators, mostly with a U, the highest optical frequency at Γ, without any longitudinal shift, was typically 1% from the measured one and at worst 35% (17 crystals), and the entropy, which lacks the spins' part, up to 22% too low (4)."}, "notes": ["The force constants are from frozen waves at 6 distinct wavevectors, on a superlattice that is at least 10 Å across.", "The LO–TO splitting is from Born charges and ε∞ found by perturbation theory with PBEsol+U, on the crystal as relaxed in PBEsol+U, with a U of 2.5 eV on Ir, so the longitudinal modes and the highest frequency are less sure than the rest.", "The sums over the modes are given whether or not the crystal survives to each temperature, and leave out anharmonicity, thermal expansion and the spins' part.", "An instability between the calculated wavevectors could be missed, as could a weak one to a uniform strain.", "The Debye temperature is that of a Debye spectrum with the same mean frequency, and can lie far from the usual one, which rests on the sound waves.", "The dispersion's lines are in the reciprocal axes of the conventional cell, and run from Γ up to the wave that doubles the primitive cell. A point with * is interpolated, which is least sure for the lowest branches, and can make a real mode imaginary. At ζ = 0 the longitudinal modes have their shift for that direction.", "Wavevectors q are in the reciprocal axes of the conventional cell.", "The values leave out spin–orbit coupling.", "The remaining notes are on the crystal's structure and ground state.", "With spin–orbit coupling a gap in r²SCAN is usually too narrow, so it needn't be nearer the real one than the gap without.", "The magnetic orders were compared without spin–orbit coupling, which is strong on Ir, and can change which is lowest.", "r²SCAN can choose the wrong magnetic order, or give one to a crystal that really has none."], "caution": "The crystal's structure or ground state is in some doubt; see the notes after the results.", "structure": {"cell": {"a": 10.557, "b": 5.388, "c": 5.042, "beta": 109.39}, "sites": [["Sr", "4i", 0.2284, 0, 0.7118], ["Pd", "2a", 0, 0, 0], ["Ir", "2d", 0, 0.5, 0.5], ["O", "4i", 0.326, 0, 0.2273], ["O", "8j", 0.0723, 0.2485, 0.3083]], "relaxed_in": "r²SCAN", "starting_structure": "a calculated one from the Alexandria database"}, "values": {"has_imaginary_modes": false, "highest_frequency_cm-1": 727, "optical_frequencies_at_gamma_cm-1": [112, 129, 139, 141, 158, 167, 173, 175, 200, 217, 228, 243, 270, 299, 329, 360, 366, 391, 429, 431, 461, 596, 626, 640, 642, 642, 727], "frequencies_at_zone_boundary_cm-1": {"q = (1, 0, 0)": [25, 73, 73, 109, 114, 126, 141, 151, 165, 168, 184, 205, 213, 237, 263, 294, 301, 332, 354, 354, 409, 434, 434, 477, 594, 626, 641, 661, 688, 720], "q = (0, 0, 1/2)": [47, 55, 89, 118, 124, 124, 142, 156, 161, 164, 168, 194, 205, 258, 272, 279, 288, 299, 378, 379, 394, 396, 432, 479, 621, 621, 623, 670, 682, 720], "q = (1/2, 1/2, 0)": [57, 84, 97, 115, 123, 124, 146, 154, 161, 171, 177, 199, 255, 264, 278, 284, 292, 321, 368, 384, 396, 419, 428, 442, 617, 619, 636, 653, 687, 713], "q = (1/2, 1/2, 1/2)": [77, 86, 93, 106, 110, 127, 129, 139, 150, 170, 206, 218, 222, 255, 270, 271, 299, 333, 365, 391, 392, 434, 447, 463, 604, 616, 626, 650, 677, 710], "q = (1, 0, 1/2)": [81, 84, 97, 98, 110, 134, 152, 153, 154, 164, 179, 194, 227, 243, 274, 290, 296, 298, 382, 386, 389, 409, 459, 470, 611, 619, 623, 643, 693, 716]}, "dispersion_cm-1": {"(ζ, 0, 0)": {"ζ = 0": [0, 0, 0, 112, 129, 140, 141, 163, 167, 175, 200, 205, 217, 230, 243, 270, 305, 329, 360, 367, 391, 429, 431, 480, 596, 637, 640, 642, 678, 727], "ζ = 1/2*": [29, 49, 78, 87, 119, 131, 143, 157, 166, 181, 191, 207, 208, 234, 254, 282, 303, 331, 358, 358, 402, 432, 432, 480, 595, 630, 641, 650, 685, 724], "ζ = 1": [25, 73, 73, 109, 114, 126, 141, 151, 165, 168, 184, 205, 213, 237, 263, 294, 301, 332, 354, 354, 409, 434, 434, 477, 594, 626, 641, 661, 688, 720]}, "(0, ζ, 0)": {"ζ = 0": [0, 0, 0, 118, 129, 139, 141, 158, 167, 173, 175, 204, 217, 228, 243, 287, 299, 344, 360, 366, 391, 431, 437, 461, 626, 629, 640, 642, 642, 727], "ζ = 1/2*": [48, 93, 98, 111, 116, 142, 142, 153, 155, 165, 181, 201, 258, 260, 280, 285, 293, 320, 366, 386, 403, 409, 430, 443, 618, 619, 637, 666, 669, 717], "ζ = 1": [25, 73, 73, 109, 114, 126, 141, 151, 165, 168, 184, 205, 213, 237, 263, 294, 301, 332, 354, 354, 409, 434, 434, 477, 594, 626, 641, 661, 688, 720]}, "(0, 0, ζ)": {"ζ = 0": [0, 0, 0, 112, 129, 140, 141, 158, 167, 174, 175, 200, 217, 229, 243, 270, 310, 329, 360, 378, 391, 429, 431, 463, 596, 639, 640, 642, 659, 727], "ζ = 1/4*": [29, 59, 98, 111, 118, 130, 135, 140, 160, 169, 174, 199, 218, 232, 265, 274, 303, 311, 368, 379, 394, 415, 436, 468, 604, 627, 635, 659, 671, 725], "ζ = 1/2": [47, 55, 89, 118, 124, 124, 142, 156, 161, 164, 168, 194, 205, 258, 272, 279, 288, 299, 378, 379, 394, 396, 432, 479, 621, 621, 623, 670, 682, 720]}}, "density_of_states": {"bin_width_cm-1": 40, "percent_of_modes": [1, 5, 10, 13, 8, 7, 8, 6, 3, 8, 6, 5, 0, 0, 0, 10, 5, 4, 1]}, "mean_frequency_cm-1": 320, "mean_frequency_by_element_cm-1": {"Sr": 135, "Pd": 196, "Ir": 193, "O": 424}, "debye_temperature_of_the_mean_frequency_K": 614, "widest_gap_cm-1": 103, "branch_groups": [{"branches": 24, "range_cm-1": [0, 491], "kinetic_energy_percent": {"O": 51, "Sr": 25, "Pd": 12, "Ir": 12}}, {"branches": 5, "range_cm-1": [594, 693], "kinetic_energy_percent": {"O": 94}}, {"branches": 1, "range_cm-1": [707, 727], "kinetic_energy_percent": {"O": 99}}], "zero_point_energy_meV_per_atom": 59.5, "vibrational_free_energy_meV_per_atom": {"50 K": 59, "100 K": 57, "200 K": 46, "298 K": 26, "600 K": -71, "1000 K": -255}, "vibrational_entropy_J_per_K_mol_atoms": {"50 K": 1.9, "100 K": 6.4, "200 K": 15.4, "298 K": 22.6, "600 K": 38.0, "1000 K": 50.2}, "isochoric_heat_capacity_J_per_K_mol_atoms": {"50 K": 3.9, "100 K": 9.5, "200 K": 16.4, "298 K": 19.9, "600 K": 23.4, "1000 K": 24.4}, "isochoric_specific_heat_at_298_K_J_per_g_K": 0.349, "mean_on_site_force_constant_N_per_m": {"Sr": 111, "Pd": 320, "Ir": 671, "O": 199}, "rms_displacement_along_one_axis_at_298_K_Å": {"Sr": 0.09, "Pd": 0.067, "Ir": 0.064, "O": 0.092}, "rms_displacement_along_one_axis_at_0_K_Å": {"Sr": 0.041, "Pd": 0.033, "Ir": 0.027, "O": 0.058}, "rms_displacement_by_axis_at_298_K_Å": {"Sr": {"a": 0.097, "b": 0.092, "c": 0.083}, "Pd": {"a": 0.077, "b": 0.059, "c": 0.064}, "Ir": {"a": 0.075, "b": 0.055, "c": 0.065}, "O": {"a": 0.1, "b": 0.09, "c": 0.094}}}, "ground_state": {"method": "r²SCAN", "program": "dft", "energy_above_hull_meV_per_atom": 29, "magnetic_order": "antiferromagnetic"}, "notes_on_the_results": {"notes": ["The optical frequencies at Γ are without the shift of the longitudinal modes, which takes none above the highest.", "The zone's boundary is listed only where a wave doubles the cell. The softest mode there has 71% of its kinetic energy on Sr and 29% on O, and moves the atoms mostly along b.", "The forces are those of its calculated antiferromagnetic order at 0 K.", "The remaining notes are on the crystal's structure and ground state.", "Without a U, the gap in r²SCAN of a compound with moments on an open d shell can be several times too narrow."]}, "run_times": {"this_property": ["r²SCAN single point, 85 runs (spin-polarised): from 37 s (20 atoms, 192 k-points) to 3.5 min (40 atoms, 96 k-points) on 16 vCPUs, summing to 2.2 h.", "PBEsol+U single point, 12 runs (20 atoms, spin-polarised): from 8 s (24 k-points, light settings) to 23 s (45 k-points) on 4 vCPUs (AMD EPYC), summing to 3.0 min.", "PBEsol+U single point, 2 runs (20 atoms, 192 k-points, spin-polarised): 16 to 19 s each on 16 vCPUs.", "PBEsol+U search for the lowest filling of the orbitals, 2 runs (20 atoms, 12 k-points, spin-polarised, light settings): 9 s each on 4 vCPUs (AMD EPYC).", "PBEsol+U relaxation (20 atoms, 72 k-points, spin-polarised, 7 steps): 24 s on 16 vCPUs (AMD EPYC).", "PBEsol+U single point with band energies, 3 runs (20 atoms, 192 k-points, spin-polarised): from 19 s (bands at 36 k-points) to 30 s (bands at 155 k-points) on 16 vCPUs (AMD EPYC), summing to 71 s.", "PBEsol+U DFPT permittivity and Born charges with their ground state (20 atoms, 192 k-points, 405-point k-mesh for the density and further k-points of its own for the field's response, spin-polarised): 4.2 min on 32 vCPUs (AMD EPYC).", "phonopy, phonon spectrum and thermal properties from given force constants (10 atoms): 5 s on 4 vCPUs (AMD EPYC).", "phonopy, phonon density of states from given force constants (10 atoms): 3 s on 4 vCPUs (AMD EPYC).", "phonopy, phonon dispersion from given force constants (10 atoms): 2 s on 4 vCPUs (AMD EPYC).", "Together these used 38 vCPU-hours."]}}